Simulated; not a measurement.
{"formula": "Bi2SnS4", "space_group": "Pnma", "property": "spin–orbit splittings at the band edges", "method": {"name": "r²SCAN with spin–orbit coupling", "program": "dft", "known_error": "In our tests on 11 semiconductors with no atom heavier than tellurium, r²SCAN's split-off energies were typically 5% under the measured ones (in Carrier and Wei, arXiv:cond-mat/0403409), while its gaps are usually too narrow, and its spin splittings have had only one test against measurement (Sakano et al., arXiv:1205.3005)."}, "notes": ["The bands, and so the gap, were made self-consistent with spin–orbit coupling, with no atom moved.", "The crystal has an inversion, which with time reversal keeps every level twofold, so no band's spins are split.", "Coordinates of k are in the reciprocal axes of the conventional cell.", "The remaining notes are on the crystal's structure and ground state.", "The ground state's band edges weren't searched for again with spin–orbit coupling, so its gap with that may be too wide. The ground state's two gaps alone don't show whether spin–orbit coupling has inverted the bands.", "Without spin–orbit coupling, the gap in r²SCAN+rVV10 of a compound of Pb, Bi or Po can be far wider than the real one, as it is in PbTe and Bi₂Te₃.", "With spin–orbit coupling a gap in r²SCAN+rVV10 is usually too narrow, unless the bands are inverted, so it needn't be nearer the real one than the gap without."], "caution": "Some of these results are doubtful; see the notes after them.", "structure": {"cell": {"a": 11.884, "b": 4.042, "c": 14.425}, "sites": [["Bi", "4c", 0.0694, 0.25, 0.1069], ["Bi", "4c", 0.0949, 0.25, 0.5977], ["Sn", "4c", 0.2345, 0.25, 0.8428], ["S", "4c", 0.0221, 0.25, 0.7872], ["S", "4c", 0.0548, 0.25, 0.4069], ["S", "4c", 0.2614, 0.25, 0.2058], ["S", "4c", 0.3441, 0.25, 0.4839]], "relaxed_in": "r²SCAN+rVV10", "starting_structure": "a guess, made by putting other elements into another crystal's structure, and relaxing or resizing it with learned potentials"}, "values": {"r²SCAN_gap_without_the_coupling_eV": 0.84, "r²SCAN_gap_with_the_coupling_eV": 0.46, "valence_top_at": "near k = (0, 0, 0.29)", "conduction_bottom_at": "near k = (0.44, 0, 0)", "valence_spin_splitting_meV": 0, "valence_spin_splitting_coefficient_α_eV_Å": 0, "conduction_spin_splitting_meV": 0, "conduction_spin_splitting_coefficient_α_eV_Å": 0}, "measured": ["Measured on SnBi2S4 (hexagonal): band gap 0.54 eV."], "ground_state": {"method": "r²SCAN+rVV10", "program": "dft", "energy_above_hull_meV_per_atom": 21, "magnetic_order": "none"}, "notes_on_the_results": {"notes": ["In so narrow a gap the coupling may have inverted the bands, which this calculation doesn't check.", "Without the coupling, neither edge is a threefold level that lies clear of the other bands, so no split-off energy is given.", "The remaining notes are on the crystal's structure and ground state.", "Learned potentials relaxed some other structures of this formula and put them higher, and DFT didn't calculate them, so one may still be lower."]}, "run_times": {"this_property": ["r²SCAN single point (28 atoms, 12 k-points): 16 s on 4 vCPUs (AMD EPYC).", "r²SCAN single point (28 atoms, 56 k-points): 16 s on 16 vCPUs (AMD EPYC).", "r²SCAN single point with band energies, 3 runs (28 atoms, 40 k-points): from 13 s (bands at 7 k-points) to 36 s (bands at 74 k-points) on 16 vCPUs (AMD EPYC), summing to 69 s.", "r²SCAN+SOC single point with band energies (28 atoms, 24 k-points, with a search for the band edges over many further k-points): 43 s on 16 vCPUs (AMD EPYC).", "Together these used 35 vCPU-minutes."]}}